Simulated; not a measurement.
{"formula": "LaInO3", "space_group": "P6_3/mmc", "property": "Seebeck coefficient against doping and temperature", "of": {"carriers": "electrons"}, "method": {"name": "Boltzmann equation at a constant relaxation time, on r²SCAN's bands with spin–orbit coupling", "program": "The DFT code and BoltzTraP2 26.3.1", "known_error": "In our only tests with gaps over 1 eV in r²SCAN, on three oxides and TiCoSb, whose gaps reach 2.2 eV, it fell short of all 14 measured coefficients, typically by a third. Our checks add no k-points between the lines that a note describes, so a value can occasionally be off by several times what they show, above all where many bands cross near an edge, as in a supercell."}, "notes": ["Each mass is that of one parabolic band with as many electrons and the same conductivity or Seebeck coefficient.", "The values without an axis are for grains of all orientations side by side.", "While one sign of carrier conducts, the coefficient depends on how the relaxation time changes with energy, and not on its length. The second set of values has scattering in proportion to the density of states, which in doped crystals missed measurements by more, nearly always falling short, and sometimes had the wrong sign.", "The highest power factor is sought among the dopings of 10¹⁷ to 10²¹ per cm³ that give the coefficient the carriers' own sign, and leave the Fermi level within 0.5 eV of the gap.", "Doping only moves the Fermi level in the static crystal's bands, which is crude at 10²¹ per cm³. Phonon drag and polarons are left out, and whether the crystal can be so doped or so heated isn't calculated.", "The remaining notes are on the crystal's structure and ground state.", "The gap in r²SCAN is typically 20 to 30% too narrow, by our tests."], "caution": "Some of these results are doubtful; see the notes after them.", "structure": {"cell": {"a": 3.837, "c": 12.318}, "sites": [["La", "2a", 0, 0, 0], ["In", "2c", "1/3", "2/3", 0.25], ["O", "2b", 0, 0, 0.25], ["O", "4f", "1/3", "2/3", 0.0818]], "relaxed_in": "r²SCAN", "starting_structure": "a calculated one from the Alexandria database"}, "values": {"net_doping_per_cm3": [1e+18, 1e+19, 1e+20, 1e+21], "seebeck_coefficient_microvolt_per_K": {"300 K": [-377, -189, -57, null], "600 K": [-468, -274, -108, null], "900 K": [-524, -328, -149, null]}, "seebeck_coefficient_with_scattering_by_density_of_states_microvolt_per_K": {"300 K": [-330, -147, -32, null], "600 K": [-418, -225, -69, null], "900 K": [-469, -274, -101, null]}, "seebeck_coefficient_by_axis_microvolt_per_K": {"a": {"300 K": [-377, -190, -58, null], "600 K": [-469, -275, -109, null], "900 K": [-525, -328, -150, null]}, "c": {"300 K": [-375, -188, -54, null], "600 K": [-467, -272, -107, null], "900 K": [-521, -325, -146, null]}}, "conductivity_over_relaxation_time_1e18_per_ohm_m_s": {"300 K": [0.068, 0.68, 6.2, null], "600 K": [0.065, 0.65, 6.1, null], "900 K": [0.062, 0.62, 5.9, null]}, "conductivity_over_relaxation_time_by_axis_1e18_per_ohm_m_s": {"a": {"300 K": [0.075, 0.74, 6.9, null], "600 K": [0.072, 0.71, 6.7, null], "900 K": [0.069, 0.68, 6.5, null]}, "c": {"300 K": [0.056, 0.55, 4.9, null], "600 K": [0.052, 0.52, 4.8, null], "900 K": [0.05, 0.49, 4.6, null]}}, "fermi_level_above_the_conduction_band_bottom_eV": {"300 K": [-0.05, 0.02, 0.18, null], "600 K": [-0.15, -0.02, 0.17, null], "900 K": [-0.28, -0.09, 0.14, null]}, "conductivity_mass_in_electron_masses": {"300 K": [0.41, 0.42, 0.45, null], "600 K": [0.43, 0.44, 0.46, null], "900 K": [0.45, 0.46, 0.48, null]}, "seebeck_mass_in_electron_masses": {"300 K": [0.4, 0.41, 0.41, null], "600 K": [0.41, 0.41, 0.43, null], "900 K": [0.42, 0.42, 0.43, null]}, "highest_power_factor_over_relaxation_time_1e10_W_per_m_K2_s": {"300 K": 2.6, "600 K": 7.3, "900 K": 13}, "doping_at_that_power_factor_per_cm3": {"300 K": 2e+19, "600 K": 7e+19, "900 K": 1e+20}, "seebeck_coefficient_at_that_power_factor_microvolt_per_K": {"300 K": -133, "600 K": -134, "900 K": -134}, "gap_of_these_bands_eV": 2.71}, "ground_state": {"method": "r²SCAN", "program": "dft", "energy_above_hull_meV_per_atom": 30, "magnetic_order": "none"}, "notes_on_the_results": {"notes": ["The bands have a gap of 2.71 eV, against a gap of 2.72 eV without spin–orbit coupling. r²SCAN puts empty f bands too low and filled ones too high, so these results would be unreliable if the narrow f bands of La lay near a band edge, which this calculation doesn't tell.", "The sums count the calculated bands' states within 1.2 eV of the band edges, with BoltzTraP2's limit on the Fermi function's argument (fd._FD_XMAX) set to 60. For the second set, our script finds the mean squared velocity at each energy in bins of 0.005 meV, on up to eight randomly shifted k-meshes.", "BoltzTraP2 interpolated the bands from 364 k-points that symmetry leaves distinct, and misses further points near the edges by about 2 meV. The crystal's lattice planes lie up to 12.3 Å apart, so each k-point near a band edge was put on a line of 12 across the zone, at right angles to those planes. As a check, the sums were repeated with lines of half as many, and with a Fourier series that is smoother from one line to the next, each time with other random shifts. That changes the given tables of Seebeck coefficients and conductivities by 2% or less, with a coefficient's size taken as at least 86 μV/K and at most 500.", "A null Seebeck coefficient at one doping is where the Fermi level would lie over 0.5 eV beyond the gap, which wasn't calculated.", "The remaining notes are on the crystal's structure and ground state.", "The crystal lies 30 meV per atom above another structure of this formula, a measured one (COD 2013696) in space group Pnma."]}, "run_times": {"this_property": ["r²SCAN+SOC single point with band energies, 3 runs (10 atoms, 72 k-points): from 8 s (bands at 28 k-points) to 19 s (bands at 110 k-points) on 16 vCPUs (AMD EPYC), summing to 36 s.", "r²SCAN+SOC single point with band energies (10 atoms, 72 k-points, bands at 235 k-points): 5.2 min on 4 vCPUs (Intel Xeon).", "BoltzTraP2, band interpolation and Boltzmann transport, 3 runs (10 atoms, 12 bands): from 52 s (364 irreducible k-points) to 54 s (265 irreducible k-points) on 4 vCPUs (AMD EPYC), summing to 2.6 min.", "Together these used 41 vCPU-minutes."]}}